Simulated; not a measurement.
{"material": "GaN with Sc on 16.7% of the cation sites, stress-free", "series": ["GaN with n Sc on cation sites, in a cell of 48 formula units, stress-free: the number n changes", "GaN with 8 X on cation sites, in a cell of 48 formula units, stress-free: the element X changes", "GaN with 8 Sc on cation sites, in a cell of 48 formula units, stress-free: the dopants' arrangement changes"], "method": "Plane-wave PAW DFT in our DFT code, with static nuclei, in a neutral periodic cell of 48 formula units, Ga40Sc8N48. Structures were searched with the learned potential PET-MAD, which also proposed the steps, and relaxed on r²SCAN+rVV10's forces at the k-point (¼, ¼, ¼). Values in r²SCAN, PBEsol and LDA are each relaxed again in that functional, on its own lattice, and HSE06's are single points on the r²SCAN+rVV10 structures. Energies, gaps and charges are taken on four k-points that include Γ, after a search for lower electronic states, which also tries spin in the main method, and in the others if the gap is narrow. A gap is between the last filled and the first empty level there, a defect's included. The smooth cutoff is centred at 570 eV, or 510 eV in HSE06. The cell's size and c/a are free, and it keeps its hexagonal or cubic shape. The cations are in one fixed quasi-random arrangement. Coordinations are Hoppe's effective ones, with their weighted bond lengths. The layered structure is the wurtzite's own cell, relaxed with each column's mean buckling held at zero, so it needn't be a minimum. Rock salt and zinc blende have a quasi-random arrangement of their own. Two cells' levels are lined up by the mean electrostatic potential at their N atoms. There is no vibrational, surface or interface energy.", "known_errors": ["The checks against measurements give mean differences, for r²SCAN+rVV10 unless another method is named. Our marks were set beforehand. A value's is in brackets, and changes between compositions or stresses have to be within 50% of their size, with 80% going the right way.", "The lattice constant a, against AlScN and GaScN films: 0.8% off on 13 values (mark 1%); the changes are 31% off; 9 of 9 go the right way. This met our marks.", "The ratio c/a, against AlScN, AlBN, GaScN and ZnMgO films: 0.9% off on 20 values (mark 1.5%); the changes are 33% off; 12 of 12 go the right way. This met our marks.", "The HSE06 gap, against AlScN, AlBN, AlYN and ZnMgO films: 12% off on 13 values (mark 10%); the changes are 39% off; 7 of 8 go the right way. This missed our marks.", "The dopant's share past which rock salt is lower than wurtzite, against where it first appears in films: 33% off on 4 values (mark 25%). This missed our marks. It's 49% against 35 to 40% in AlScN, 37% against 58% in ZnMgO, and 19% against 30% in AlCrN.", "Other dopants weren't checked, nor the effects of vacancies or strain.", "VASP's r²SCAN+rVV10 differs by 1% on 7 energies (of 339 meV per formula unit on average).", "In undoped crystals, on 33 energies (of 350 meV per formula unit on average), the differences from the RPA are 3% for r²SCAN+rVV10, 5% for r²SCAN, 9% for PBEsol, 6% for LDA and 4% for HSE06.", "A doped cell's stress-free phases are searched twice, the second time harder. So a lower form may remain.", "Another quasi-random arrangement of the dopants changed 36 energies between phases by 5% on average, and 27 meV per formula unit at most."], "energy_over_the_wurtzite_phase_meV_per_formula_unit": {"layered hexagonal (held flat)": {"r²SCAN+rVV10": 335.9, "r²SCAN": 345.3, "PBEsol": 315.3, "LDA": 323.5, "HSE06": 342.0, "methods_agree_on_the_sign": "yes"}, "rock salt": {"r²SCAN+rVV10": 599.8, "r²SCAN": 656.1, "PBEsol": 571.5, "LDA": 575.3, "HSE06": 665.1, "methods_agree_on_the_sign": "yes"}, "zinc blende": {"r²SCAN+rVV10": 34.3, "r²SCAN": 34.4, "PBEsol": 30.2, "LDA": 29.6, "HSE06": 39.5, "methods_agree_on_the_sign": "yes"}}, "lowest_of_these": {"r²SCAN+rVV10": "wurtzite", "r²SCAN": "wurtzite", "PBEsol": "wurtzite", "LDA": "wurtzite", "HSE06": "wurtzite"}, "changes": {"from": "GaN, stress-free", "the layered hexagonal (held flat) phase's energy over the wurtzite phase's, in meV per formula unit": {"r²SCAN+rVV10": -154.3, "r²SCAN": -150.1, "PBEsol": -152.8, "LDA": -163.5, "HSE06": -147.7, "methods_agree_on_the_sign": "yes"}, "the rock salt phase's energy over the wurtzite phase's, in meV per formula unit": {"r²SCAN+rVV10": -291.5, "r²SCAN": -291.0, "PBEsol": -289.0, "LDA": -305.3, "HSE06": -290.0, "methods_agree_on_the_sign": "yes"}, "the zinc blende phase's energy over the wurtzite phase's, in meV per formula unit": {"r²SCAN+rVV10": 20.6, "r²SCAN": 20.4, "PBEsol": 18.6, "LDA": 18.8, "HSE06": 20.6, "methods_agree_on_the_sign": "yes"}, "the wurtzite phase's gap, in eV": {"r²SCAN+rVV10": 0.34, "r²SCAN": 0.35, "PBEsol": 0.37, "LDA": 0.36, "HSE06": 0.3, "methods_agree_on_the_sign": "yes"}, "the wurtzite phase's last filled and first empty levels, in eV": {"HSE06": [-0.41, -0.11]}}, "phases": {"wurtzite": {"search": "PET-MAD relaxed 51 starts, of which 51 kept this phase, and r²SCAN+rVV10 refined 2.", "r²SCAN+rVV10": {"a_A": 3.235, "c_A": 5.196, "c_over_a": 1.606, "mean_u": 0.3805, "least_and_most_buckling_of_a_column_A": [0.48, 0.66], "volume_per_cation_site_A3": 23.54, "by_element": {"Ga": {"coordination": 4.0, "bond_A": 1.952, "bader_charge_e": 1.65}, "Sc": {"coordination": 4.0, "bond_A": 2.069, "bader_charge_e": 1.9}, "N": {"coordination": 3.9, "bond_A": 1.966, "bader_charge_e": -1.7}}}, "r²SCAN": {"a_A": 3.242, "c_A": 5.207}, "PBEsol": {"a_A": 3.238, "c_A": 5.202}, "LDA": {"a_A": 3.208, "c_A": 5.156}, "gap_eV": {"r²SCAN+rVV10": 2.71, "r²SCAN": 2.71, "PBEsol": 2.26, "LDA": 2.49, "HSE06": 3.56}}, "layered hexagonal (held flat)": {"r²SCAN+rVV10": {"a_A": 3.377, "c_A": 4.607, "c_over_a": 1.364, "mean_u": 0.5, "least_and_most_buckling_of_a_column_A": [0.0, 0.0], "volume_per_cation_site_A3": 22.75, "by_element": {"Ga": {"coordination": 3.8, "bond_A": 1.968, "bader_charge_e": 1.69}, "Sc": {"coordination": 4.6, "bond_A": 2.112, "bader_charge_e": 1.9}, "N": {"coordination": 3.8, "bond_A": 1.989, "bader_charge_e": -1.73}}}, "r²SCAN": {"a_A": 3.379, "c_A": 4.64}, "PBEsol": {"a_A": 3.381, "c_A": 4.612}, "LDA": {"a_A": 3.352, "c_A": 4.563}, "gap_eV": {"r²SCAN+rVV10": 1.97, "r²SCAN": 1.95, "PBEsol": 1.51, "LDA": 1.75, "HSE06": 2.77}, "last_filled_and_first_empty_levels'_shifts_from_the_wurtzite_phase_eV": {"HSE06": [0.76, -0.04]}}, "rock salt": {"search": "PET-MAD relaxed 51 starts, of which 51 kept this phase, and r²SCAN+rVV10 refined 2.", "r²SCAN+rVV10": {"a_A": 4.263, "volume_per_cation_site_A3": 19.37, "by_element": {"Ga": {"coordination": 5.9, "bond_A": 2.117, "bader_charge_e": 1.73}, "Sc": {"coordination": 6.0, "bond_A": 2.187, "bader_charge_e": 1.93}, "N": {"coordination": 5.9, "bond_A": 2.127, "bader_charge_e": -1.76}}}, "r²SCAN": {"a_A": 4.272}, "PBEsol": {"a_A": 4.269}, "LDA": {"a_A": 4.231}, "gap_eV": {"r²SCAN+rVV10": 1.79, "r²SCAN": 1.76, "PBEsol": 1.22, "LDA": 1.28, "HSE06": 2.52}, "last_filled_and_first_empty_levels'_shifts_from_the_wurtzite_phase_eV": {"HSE06": [0.5, -0.54]}}, "zinc blende": {"search": "PET-MAD relaxed 51 starts, of which 51 kept this phase, and r²SCAN+rVV10 refined 2.", "r²SCAN+rVV10": {"a_A": 4.552, "volume_per_cation_site_A3": 23.58, "by_element": {"Ga": {"coordination": 4.0, "bond_A": 1.953, "bader_charge_e": 1.64}, "Sc": {"coordination": 4.0, "bond_A": 2.065, "bader_charge_e": 1.88}, "N": {"coordination": 3.9, "bond_A": 1.967, "bader_charge_e": -1.68}}}, "r²SCAN": {"a_A": 4.562}, "PBEsol": {"a_A": 4.556}, "LDA": {"a_A": 4.515}, "gap_eV": {"r²SCAN+rVV10": 2.64, "r²SCAN": 2.63, "PBEsol": 2.19, "LDA": 2.41, "HSE06": 3.48}, "last_filled_and_first_empty_levels'_shifts_from_the_wurtzite_phase_eV": {"HSE06": [-0.07, -0.16]}}}, "r²SCAN+rVV10_structure_of_the_wurtzite_phase": {"cell_A": [[9.705, 0.0, 0.0], [0.0, 11.206, 0.0], [0.0, 0.0, 10.391]], "fractional_positions": {"Ga": "0.0013 0.0005 0.0005; 0.1651 0.2484 0.9997; 0.9994 0.1642 0.2506; 0.1629 0.4119 0.2495; 0.9964 0.0001 0.5008; 0.1620 0.2496 0.5007; 0.9987 0.1669 0.7504; 0.1641 0.4135 0.7515; 0.0039 0.5018 0.9987; 0.1621 0.7528 0.0008; 0.0017 0.6700 0.2508; 0.1616 0.9201 0.2491; 0.9970 0.4993 0.5031; 0.1604 0.7532 0.5005; 0.9982 0.6671 0.7496; 0.1623 0.9197 0.7520; 0.3305 0.9999 0.0018; 0.4995 0.2507 0.0023; 0.3311 0.1699 0.2485; 0.5027 0.4089 0.2515; 0.5032 0.2464 0.4987; 0.3315 0.1633 0.7518; 0.3316 0.4950 0.0072; 0.4988 0.7512 0.9989; 0.5020 0.9217 0.2514; 0.5053 0.7520 0.5029; 0.4998 0.9185 0.7498; 0.8343 0.2504 0.9986; 0.6683 0.1633 0.2524; 0.6714 0.9988 0.5021; 0.8338 0.2498 0.5025; 0.6685 0.1661 0.7485; 0.8369 0.4177 0.7526; 0.6650 0.4995 0.9989; 0.8391 0.7497 0.9992; 0.8364 0.9184 0.2519; 0.6724 0.5001 0.5045; 0.8344 0.7496 0.5024; 0.6720 0.6699 0.7516; 0.8377 0.9156 0.7492", "Sc": "0.3323 0.0010 0.4949; 0.5015 0.4118 0.7474; 0.3302 0.6705 0.2414; 0.3307 0.4976 0.4898; 0.3302 0.6690 0.7504; 0.6678 0.0004 0.9954; 0.8361 0.4143 0.2465; 0.6680 0.6700 0.2468", "N": "0.9990 0.0023 0.1883; 0.1629 0.2478 0.1876; 0.9977 0.1649 0.4397; 0.1517 0.4108 0.4362; 0.9989 0.0029 0.6889; 0.1654 0.2477 0.6902; 0.9994 0.1662 0.9384; 0.1667 0.4142 0.9404; 0.0101 0.5070 0.1853; 0.1563 0.7592 0.1866; 0.9985 0.6646 0.4399; 0.1547 0.9151 0.4359; 0.0014 0.5001 0.6919; 0.1552 0.7573 0.6880; 0.0017 0.6656 0.9371; 0.1657 0.9182 0.9406; 0.3317 0.0024 0.1934; 0.5018 0.2444 0.1904; 0.3314 0.1780 0.4355; 0.5135 0.4112 0.4414; 0.3305 0.9981 0.6945; 0.4992 0.2361 0.6855; 0.3329 0.1666 0.9413; 0.4973 0.4166 0.9468; 0.3336 0.4873 0.1981; 0.5004 0.7627 0.1842; 0.3328 0.6781 0.4446; 0.5110 0.9148 0.4390; 0.3251 0.4955 0.6880; 0.5096 0.7545 0.6906; 0.3303 0.6634 0.9549; 0.4899 0.9139 0.9368; 0.6691 0.9998 0.1949; 0.8335 0.2394 0.1860; 0.6699 0.1642 0.4412; 0.8340 0.4155 0.4465; 0.6700 0.9993 0.6932; 0.8338 0.2514 0.6910; 0.6662 0.1770 0.9354; 0.8357 0.4182 0.9430; 0.6588 0.4958 0.1851; 0.8434 0.7560 0.1863; 0.6687 0.6654 0.4468; 0.8342 0.9150 0.4410; 0.6766 0.5051 0.6925; 0.8357 0.7512 0.6900; 0.6681 0.6679 0.9423; 0.8439 0.9122 0.9358"}}, "run_times": ["one phase's search with PET-MAD, and its r²SCAN+rVV10 relaxations in our DFT code, 3 runs (96 atoms): 106 to 146 s each on 4 vCPUs (AMD EPYC).", "one phase's search with PET-MAD, and its r²SCAN+rVV10 relaxations in our DFT code, 3 runs (96 atoms): 120 to 187 s each on 8 vCPUs (AMD EPYC).", "one route's r²SCAN+rVV10 relaxations and elastic bands in our DFT code, with starts and steps from PET-MAD (96 atoms): 685 s on 4 vCPUs (AMD EPYC).", "r²SCAN+rVV10 single points in our DFT code, with a search for lower electronic states and Bader charges (96 atoms): 745 s on 8 vCPUs (AMD EPYC).", "the phases, bands and saddle relaxed again in r²SCAN, in our DFT code, with steps from PET-MAD (96 atoms): 582 s on 4 vCPUs (AMD EPYC).", "r²SCAN single points in our DFT code, with a search for lower electronic states (96 atoms): 273 s on 8 vCPUs (AMD EPYC).", "the phases, bands and saddle relaxed again in PBEsol, in our DFT code, with steps from PET-MAD (96 atoms): 397 s on 4 vCPUs (AMD EPYC).", "PBEsol single points in our DFT code, with a search for lower electronic states (96 atoms): 68 s on 8 vCPUs (AMD EPYC).", "the phases, bands and saddle relaxed again in LDA, in our DFT code, with steps from PET-MAD (96 atoms): 387 s on 4 vCPUs (AMD EPYC).", "LDA single points in our DFT code, with a search for lower electronic states (96 atoms): 64 s on 8 vCPUs (AMD EPYC).", "HSE06 single points in our DFT code, with a search for lower electronic states (96 atoms): 53 s on one H200."]}